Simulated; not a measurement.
{"series": "an adatom's exchange into the top layer, as the dopant changes (crystal: Si; face: (001)-2×1; cover: none)", "what_changes": "the dopant", "about": "These values are gathered from the members' own records, and the series may have further members that aren't given here. A pair of members is compared in the methods that have both. The methods disagree on it if two put it in opposite orders, each by more than any stated margin, and it's otherwise too close to tell if one is within that margin. Signs are counted likewise. A percentage is null where the mean size is within the margin. Agreement between methods doesn't show that they're right.", "quantities": [{"quantity": "the barrier from the lowest earlier minimum on the surface to the saddle, in eV", "methods_and_checks": ["Plane-wave PAW DFT on slabs in the DFT code, with no zero-point terms. A learned potential proposed the structures, r²SCAN+rVV10 converged them, and any other method is a single point on those. This sort of step hasn't been checked against measurements. Where 17 of our saddles' energies from the gas were set against experiments, mostly for small molecules on silicon and metals, r²SCAN+rVV10 was off by 0.38 eV on average (70% of their mean size), and too low in 16. On the same structures the error was 0.30 eV (55%) in rev-vdW-DF2, 0.28 eV (51%) in RPBE. RPBE has no dispersion term, so can put a state that dispersion binds, as it does a large adsorbed molecule, far too high. The methods' agreement is therefore also counted without it."], "members": [{"member": "Al", "note": "No path was found."}, {"member": "As", "note": "No path was found."}, {"member": "Bi", "note": "Its own record lists a doubt. ", "r²SCAN+rVV10": 1.34, "HSE06-D3(BJ)": 1.14, "rev-vdW-DF2": 1.08, "RPBE": 1.33}, {"member": "C", "note": "Its own record lists a doubt. ", "r²SCAN+rVV10": 1.02, "HSE06-D3(BJ)": 0.95, "rev-vdW-DF2": 0.88, "RPBE": 0.87}, {"member": "Ga", "note": "Its own record lists a doubt. In one of its states a bare dimer is flat, and the methods disagree on what that costs. ", "r²SCAN+rVV10": 1.35, "HSE06-D3(BJ)": 1.3, "rev-vdW-DF2": 1.38, "RPBE": 1.53}, {"member": "Ge", "note": "Its own record says why its value may be off, so it's left out here."}, {"member": "In", "note": "No path was found."}, {"member": "N", "note": "Its own record lists a doubt. In one of its states a bare dimer is flat, and the methods disagree on what that costs. The program warned of one of its states in HSE06-D3(BJ).", "r²SCAN+rVV10": 1.13, "HSE06-D3(BJ)": 1.11, "rev-vdW-DF2": 0.88, "RPBE": 0.93}, {"member": "P", "note": "Its value was withheld."}, {"member": "Pb", "note": "No path was found."}, {"member": "S", "note": "Its own record lists a doubt. In one of its states a bare dimer is flat, and the methods disagree on what that costs. ", "r²SCAN+rVV10": 2.01, "HSE06-D3(BJ)": 2.05, "rev-vdW-DF2": 1.69, "RPBE": 1.85}, {"member": "Sb", "note": "Its own record lists a doubt. ", "r²SCAN+rVV10": 1.24, "HSE06-D3(BJ)": 1.06, "rev-vdW-DF2": 0.98, "RPBE": 1.21}, {"member": "Sn", "note": "Its own record lists a doubt. In one of its states a bare dimer is flat, and the methods disagree on what that costs. ", "r²SCAN+rVV10": 1.2, "HSE06-D3(BJ)": 1.36, "rev-vdW-DF2": 1.21, "RPBE": 1.21}, {"member": "Te", "note": "Its own record lists a doubt. ", "r²SCAN+rVV10": 1.96, "HSE06-D3(BJ)": 1.8, "rev-vdW-DF2": 1.76, "RPBE": 1.99}], "agreement": {"margin": 0.03, "all methods but RPBE": {"on_each_member's_sign": {"agree": 8, "disagree": 0}, "on_each_pair's_order": {"agree": 20, "disagree": 5, "too_close_to_tell": 3}}, "all methods": {"on_each_member's_sign": {"agree": 8, "disagree": 0}, "on_each_pair's_order": {"agree": 20, "disagree": 5, "too_close_to_tell": 3}}, "HSE06-D3(BJ) against r²SCAN+rVV10": {"on_each_member's_sign": {"agree": 8, "disagree": 0}, "on_each_pair's_order": {"agree": 22, "disagree": 4, "too_close_to_tell": 2}, "mean_difference": -0.06, "mean_absolute_difference_as_percent_of_the_mean_size": 7.8, "mean_absolute_difference_in_changes_between_members_as_percent_of_their_mean_size": 34.9}, "rev-vdW-DF2 against r²SCAN+rVV10": {"on_each_member's_sign": {"agree": 8, "disagree": 0}, "on_each_pair's_order": {"agree": 23, "disagree": 3, "too_close_to_tell": 2}, "mean_difference": -0.174, "mean_absolute_difference_as_percent_of_the_mean_size": 13.1, "mean_absolute_difference_in_changes_between_members_as_percent_of_their_mean_size": 36.2}, "RPBE against r²SCAN+rVV10": {"on_each_member's_sign": {"agree": 8, "disagree": 0}, "on_each_pair's_order": {"agree": 25, "disagree": 1, "too_close_to_tell": 2}, "mean_difference": -0.0412, "mean_absolute_difference_as_percent_of_the_mean_size": 6.8, "mean_absolute_difference_in_changes_between_members_as_percent_of_their_mean_size": 35.3}}}, {"quantity": "the largest rise on the whole way from the reactants to the products, any desorption included, in eV", "methods_and_checks": ["Plane-wave PAW DFT on slabs in the DFT code, with no zero-point terms. A learned potential proposed the structures, r²SCAN+rVV10 converged them, and any other method is a single point on those. This sort of step hasn't been checked against measurements. Where 17 of our saddles' energies from the gas were set against experiments, mostly for small molecules on silicon and metals, r²SCAN+rVV10 was off by 0.38 eV on average (70% of their mean size), and too low in 16. On the same structures the error was 0.30 eV (55%) in rev-vdW-DF2, 0.28 eV (51%) in RPBE. RPBE has no dispersion term, so can put a state that dispersion binds, as it does a large adsorbed molecule, far too high. The methods' agreement is therefore also counted without it."], "members": [{"member": "Al", "note": "No path was found."}, {"member": "As", "note": "No path was found."}, {"member": "Bi", "note": "Its own record lists a doubt. ", "r²SCAN+rVV10": 1.34, "HSE06-D3(BJ)": 1.14, "rev-vdW-DF2": 1.08, "RPBE": 1.33}, {"member": "C", "note": "Its own record lists a doubt. ", "r²SCAN+rVV10": 1.02, "HSE06-D3(BJ)": 0.95, "rev-vdW-DF2": 0.88, "RPBE": 0.87}, {"member": "Ga", "note": "Its own record lists a doubt. In one of its states a bare dimer is flat, and the methods disagree on what that costs. ", "r²SCAN+rVV10": 1.35, "HSE06-D3(BJ)": 1.3, "rev-vdW-DF2": 1.38, "RPBE": 1.53}, {"member": "Ge", "note": "Its own record says why its value may be off, so it's left out here."}, {"member": "In", "note": "No path was found."}, {"member": "N", "note": "Its own record lists a doubt. In one of its states a bare dimer is flat, and the methods disagree on what that costs. The program warned of one of its states in HSE06-D3(BJ).", "r²SCAN+rVV10": 1.13, "HSE06-D3(BJ)": 1.11, "rev-vdW-DF2": 0.88, "RPBE": 0.93}, {"member": "P", "note": "Its value was withheld."}, {"member": "Pb", "note": "No path was found."}, {"member": "S", "note": "Its own record lists a doubt. In one of its states a bare dimer is flat, and the methods disagree on what that costs. ", "r²SCAN+rVV10": 2.01, "HSE06-D3(BJ)": 2.05, "rev-vdW-DF2": 1.69, "RPBE": 1.85}, {"member": "Sb", "note": "Its own record lists a doubt. ", "r²SCAN+rVV10": 1.24, "HSE06-D3(BJ)": 1.06, "rev-vdW-DF2": 0.98, "RPBE": 1.21}, {"member": "Sn", "note": "Its own record lists a doubt. In one of its states a bare dimer is flat, and the methods disagree on what that costs. ", "r²SCAN+rVV10": 1.24, "HSE06-D3(BJ)": 1.37, "rev-vdW-DF2": 1.21, "RPBE": 1.21}, {"member": "Te", "note": "Its own record lists a doubt. ", "r²SCAN+rVV10": 1.96, "HSE06-D3(BJ)": 1.8, "rev-vdW-DF2": 1.76, "RPBE": 1.99}], "agreement": {"margin": 0.03, "all methods but RPBE": {"on_each_member's_sign": {"agree": 8, "disagree": 0}, "on_each_pair's_order": {"agree": 20, "disagree": 4, "too_close_to_tell": 4}}, "all methods": {"on_each_member's_sign": {"agree": 8, "disagree": 0}, "on_each_pair's_order": {"agree": 20, "disagree": 4, "too_close_to_tell": 4}}, "HSE06-D3(BJ) against r²SCAN+rVV10": {"on_each_member's_sign": {"agree": 8, "disagree": 0}, "on_each_pair's_order": {"agree": 22, "disagree": 3, "too_close_to_tell": 3}, "mean_difference": -0.0637, "mean_absolute_difference_as_percent_of_the_mean_size": 7.5, "mean_absolute_difference_in_changes_between_members_as_percent_of_their_mean_size": 33.4}, "rev-vdW-DF2 against r²SCAN+rVV10": {"on_each_member's_sign": {"agree": 8, "disagree": 0}, "on_each_pair's_order": {"agree": 23, "disagree": 2, "too_close_to_tell": 3}, "mean_difference": -0.179, "mean_absolute_difference_as_percent_of_the_mean_size": 13.2, "mean_absolute_difference_in_changes_between_members_as_percent_of_their_mean_size": 34.8}, "RPBE against r²SCAN+rVV10": {"on_each_member's_sign": {"agree": 8, "disagree": 0}, "on_each_pair's_order": {"agree": 25, "disagree": 1, "too_close_to_tell": 2}, "mean_difference": -0.0462, "mean_absolute_difference_as_percent_of_the_mean_size": 7.0, "mean_absolute_difference_in_changes_between_members_as_percent_of_their_mean_size": 35.0}}}, {"quantity": "the reaction energy, in eV"}]}